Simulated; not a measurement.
{"formula": "Na2CaSnAs2", "space_group": "Pmc2_1", "property": "Bader charges", "method": {"name": "r²SCAN+rVV10, with Bader's analysis of the density", "program": "our DFT code", "known_error": "In our tests on over 100 crystals, our DFT code's and VASP's mean charges of an element differed by 0.01 e in the median, and by about 0.3 e at most, in perchlorates, where our DFT code's match a calculation with all the electrons."}, "notes": ["Sites are numbered by element in the order of the structure's list, and are given only where an element's atoms differ by 0.05 e or more.", "A Bader charge is not an oxidation state: in a salt it's usually smaller, and in an alloy it also counts how the atoms share the space.", "Our own script averages the atoms' charges, and gives any maximum of the density on a bond between two like atoms of a non-metal or metalloid to those atoms.", "The values leave out spin–orbit coupling."], "caution": "The crystal's structure or ground state is in some doubt; see the notes after the results.", "structure": {"cell": {"a": 4.077, "b": 8.632, "c": 8.574}, "sites": [["Na", "2a", 0, 0.2042, 0], ["Na", "2b", 0.5, 0.0921, 0.2877], ["Ca", "2a", 0, 0.4369, 0.3949], ["Sn", "2b", 0.5, 0.2616, 0.7038], ["As", "2a", 0, 0.1282, 0.5365], ["As", "2b", 0.5, 0.4362, 0.1265]], "relaxed_in": "r²SCAN+rVV10", "starting_structure": "a calculated one from the Alexandria database"}, "values": {"mean_charges_e": {"Na": 0.81, "Ca": 1.41, "Sn": 0.09, "As": -1.56}, "charges_of_unlike_sites_e": {"As1": -1.43, "As2": -1.68}, "mean_basin_volumes_Å3": {"Na": 10.6, "Ca": 14.9, "Sn": 32.7, "As": 41.0}}, "ground_state": {"method": "r²SCAN+rVV10", "program": "our DFT code", "energy_above_hull_meV_per_atom": 37, "magnetic_order": "none"}, "notes_on_the_results": {"notes": ["The remaining notes are on the crystal's structure and ground state.", "In r²SCAN+rVV10, a gap as narrow as this crystal's is often half the real one, or less."]}, "run_times": {"this_property": ["Our DFT code, r²SCAN+rVV10 single point with Bader charges (12 atoms, 126 k-points): 41 s on 4 vCPUs (Intel Xeon)."]}}